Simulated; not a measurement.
{"formula": "CaSnS3", "space_group": "R-3", "property": "electronic permittivity and Born charges", "method": {"name": "HSE06 perturbation theory, with the ions held, on the structure from r²SCAN", "program": "dft", "known_error": "In our tests of HSE06 on 19 crystals without moments, the electronic permittivity was typically 2% from the measured one, and at worst 35% too low."}, "notes": ["The indices and the reflectance, at normal incidence, hold well below the gap and above the vibrations, and the polarisability is by Clausius and Mossotti's relation. A single permittivity is a mean over directions, and the single index and the reflectance follow from the mean electronic permittivity. The principal indices are listed lowest first, and the birefringence is their spread.", "Tensors have x along a and y in the plane of a and b, and a Born tensor is that of the atom at its site's listed position, with a row for each direction of the field.", "The structure's stability wasn't tested in HSE06.", "The values leave out spin–orbit coupling.", "The remaining notes are on the crystal's structure and ground state.", "The gap in r²SCAN is typically 20 to 30% too narrow, by our tests."], "caution": "Some of these results are doubtful; see the notes after them.", "values": {"electronic_permittivity": 5.77, "refractive_index": 2.4, "principal_refractive_indices": [2.303, 2.449, 2.449], "birefringence": 0.146, "reflectance_below_the_gap": 0.17, "electronic_polarisability_Å3_per_formula_unit": 17.6, "electronic_permittivity_tensor": [[6.0, 0, 0], [0, 6.0, 0], [0, 0, 5.31]], "born_charges_e": [{"site": "Ca", "mean": 2.63, "tensor": [[2.42, 0.2, 0], [-0.2, 2.42, 0], [0, 0, 3.04]]}, {"site": "Sn", "mean": 4.22, "tensor": [[4.7, -0.08, 0], [0.08, 4.7, 0], [0, 0, 3.24]]}, {"site": "S", "mean": -2.28, "tensor": [[-2.45, -0.38, 0.49], [-0.31, -2.31, -0.17], [0.53, -0.38, -2.1]]}]}, "structure": {"cell": {"a": 6.68, "c": 18.642}, "sites": [["Ca", "6c", 0, 0, 0.1431], ["Sn", "6c", 0, 0, 0.3421], ["S", "18f", 0.0166, 0.3812, 0.9214]], "relaxed_in": "r²SCAN", "starting_structure": "a calculated one from the Open Quantum Materials Database"}, "ground_state": {"method": "r²SCAN", "program": "dft", "energy_above_hull_meV_per_atom": 66, "magnetic_order": "none"}, "notes_on_the_results": {"notes": ["Those differ slightly, which adds to the error of any difference between the runs, and can by itself fail a check.", "The field's first k-mesh was too coarse, so HSE06's response is from a finer one."]}, "run_times": {"this_property": ["HSE06 single point (10 atoms, 25 k-points): 5 s on 16 vCPUs (AMD EPYC).", "HSE06 DFPT permittivity and Born charges with their ground state (10 atoms, 25 k-points): 6.1 min on 16 vCPUs (Intel Xeon).", "r²SCAN DFPT permittivity and Born charges with their ground state (10 atoms, 25 k-points): 93 s on 4 vCPUs (Intel Xeon).", "r²SCAN DFPT permittivity and Born charges with their ground state (10 atoms, 4×4×4 k-mesh, further k-points of its own for the field's response): 12 s on 16 vCPUs (Intel Xeon).", "HSE06 DFPT permittivity and Born charges with their ground state (10 atoms, 81 k-points, further k-points of its own for the field's response): 70 s on 32 vCPUs (Intel Xeon).", "Together these used 2.4 vCPU-hours."]}}